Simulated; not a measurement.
{"material": "ZnO with Mg on 50% of the cation sites, as a (0001) film at -3% biaxial strain", "series": ["ZnO with n Mg on cation sites, in a cell of 48 formula units, as a film at -3% strain: the number n changes", "ZnO with 24 Mg on cation sites, in a cell of 48 formula units, as a film: the strain changes"], "method": "Plane-wave PAW DFT in our DFT code, with static nuclei, in a neutral periodic cell of 48 formula units, Zn24Mg24O48. Structures were searched with the learned potential PET-MAD, which also proposed the steps, and relaxed on r²SCAN+rVV10's forces at the k-point (¼, ¼, ¼). Values in r²SCAN, PBEsol and LDA are each relaxed again in that functional, on its own lattice, and HSE06's are single points on the r²SCAN+rVV10 structures. Energies, gaps and charges are taken on four k-points that include Γ, after a search for lower electronic states, which also tries spin in the main method, and in the others if the gap is narrow. A gap is between the last filled and the first empty level there, a defect's included. The smooth cutoff is centred at 570 eV, or 510 eV in HSE06. The film is a bulk cell with no surfaces, whose plane is held at this strain from the same composition's stress-free wurtzite phase (positive is tensile). Its height is free. The cations are in one fixed quasi-random arrangement. Coordinations are Hoppe's effective ones, with their weighted bond lengths. The dopants' and vacancies' sites aren't searched again in the reversed state, so it can differ in energy. Uniform reversal is a climbing elastic band on which the columns of atoms along c are held in step. The atoms are otherwise free. A barrier is its top over the starting state. That top wasn't tested for a second unstable direction, so a lower way may lie beside it. The polarisation is half the charge that a reversal moves along c, by Berry phases. Those phases, and the images' and the reversed state's energies, are at (¼, ¼, ¼). The steepest slope is the field along c at which the band's own path would run downhill throughout. Nothing is relaxed in a field, so it only estimates the intrinsic coercive field. Real films switch by nuclei and moving walls, at lower fields. The free path holds no atoms, and its barrier depends on the cell's size. It was searched with PET-MAD, on which its way between the saddles rests. The other methods have only the saddle that is highest in the main one.", "known_errors": ["The checks against measurements give mean differences, for r²SCAN+rVV10 unless another method is named. Our marks were set beforehand. A value's is in brackets, and changes between compositions or stresses have to be within 50% of their size, with 80% going the right way.", "The polarisation, against the remanent one of AlScN, AlBN, AlYN, AlGdN, GaScN and ZnMgO films: 7% off on 15 values (mark 10%); the changes are 37% off; 6 of 6 go the right way. This met our marks.", "The steepest slope of a uniform reversal's energy against its polarisation, in stress-free cells, against alloy films' coercive fields: 4.0 times as large on 9 values (mark 50%). This missed our marks. In clamped AlScN it's 6 times. Films switch by nuclei and moving walls.", "That slope's relative changes, against those of coercive fields: the changes are 39% off; 12 of 14 go the right way. This met our marks.", "Barriers have no measured values. Other dopants weren't checked, nor the effects of vacancies.", "VASP's r²SCAN+rVV10 differs by 1% on 6 barriers (of 228 meV per formula unit on average).", "In undoped crystals, on 24 barriers (of 409 meV per formula unit on average), the differences from the RPA are 3% for r²SCAN+rVV10, 4% for r²SCAN, 8% for PBEsol, 4% for LDA and 2% for HSE06.", "The free path is searched twice, the second time harder, and the lower sound one is kept. ", "Our DFT code warns that the Berry phases' mesh is coarse, but 2×2×4 k-points changed 7 polarisations by 0.2% at most.", "Another quasi-random arrangement of the dopants changed 12 uniform barriers by 4% on average, and 19 meV per formula unit at most."], "starting_state": {"r²SCAN+rVV10": {"a_A": 3.15, "c_A": 5.293, "c_over_a": 1.68, "mean_u": 0.3701, "least_and_most_buckling_of_a_column_A": [0.68, 0.69], "volume_per_cation_site_A3": 22.74, "by_element": {"Zn": {"coordination": 4.0, "bond_A": 1.955, "bader_charge_e": 1.27}, "Mg": {"coordination": 4.0, "bond_A": 1.941, "bader_charge_e": 1.73}, "O": {"coordination": 4.0, "bond_A": 1.948, "bader_charge_e": -1.5}}, "mean_stress_in_the_plane_GPa": -6.9}, "gap_eV": {"r²SCAN+rVV10": 2.42, "HSE06": 3.71}}, "uniform_reversal": {"by the layered hexagonal structure": {"motion": "Each buckled layer flattens, and buckles the other way.", "barrier_meV_per_formula_unit": {"r²SCAN+rVV10": 372.8, "r²SCAN": 364.2, "PBEsol": 342.1, "LDA": 368.0, "HSE06": 390.7}, "polarisation_uC_per_cm2": {"r²SCAN+rVV10": 94.3, "r²SCAN": 93.7, "PBEsol": 93.9, "LDA": 96.6}, "steepest_slope_as_a_field_there_and_back_MV_per_cm": {"r²SCAN+rVV10": [40.2, 39.8], "r²SCAN": [43.8, 43.6], "PBEsol": [43.5, 43.5], "LDA": [48.1, 47.0]}, "reversed_state's_energy_meV_per_formula_unit": {"r²SCAN+rVV10": -0.1, "r²SCAN": -0.1, "PBEsol": -0.1, "LDA": -0.1}, "r²SCAN+rVV10": {"anions'_mean_travel_against_the_cations_A": 1.376, "effective_charge_of_an_anion_over_that_travel_e": -1.95, "images": {"charge_switched_uC_per_cm2": [0.0, 1.5, 6.4, 19.2, 41.8, 67.7, 94.2, 121.0, 147.1, 169.6, 182.5, 187.2, 188.5], "energy_meV_per_formula_unit": [0.0, 5.7, 32.1, 96.8, 222.1, 334.7, 372.9, 333.5, 219.4, 95.9, 31.0, 5.5, -0.1], "largest_force_left_eV_per_A": 0.03}}, "top": {"r²SCAN+rVV10": {"a_A": 3.15, "c_A": 5.058, "c_over_a": 1.606, "mean_u": 0.4999, "least_and_most_buckling_of_a_column_A": [0.0, 0.0], "volume_per_cation_site_A3": 21.73, "by_element": {"Zn": {"coordination": 3.1, "bond_A": 1.84, "bader_charge_e": 1.25}, "Mg": {"coordination": 3.8, "bond_A": 1.889, "bader_charge_e": 1.73}, "O": {"coordination": 3.4, "bond_A": 1.863, "bader_charge_e": -1.49}}, "mean_stress_in_the_plane_GPa": -27.4}, "gap_eV": {"r²SCAN+rVV10": 2.37, "HSE06": 3.67}}}}, "lowest_free_path_found": {"search": "PET-MAD relaxed 10 paths, towards 1 reversed state. The one that was kept, by its r²SCAN+rVV10 top, began as the route by the layered hexagonal structure, taken by single columns. It has 22 high summits in PET-MAD, of which r²SCAN+rVV10 refined 1.", "barrier_meV_per_formula_unit": {"r²SCAN+rVV10": 68.7, "r²SCAN": 63.0, "PBEsol": 60.1, "LDA": 67.4, "HSE06": 57.5}, "r²SCAN+rVV10": {"barrier_eV_per_cell": 3.3, "barrier_over_the_lowest_uniform_one": 0.18, "columns_at_the_top": {"under a fifth of the way": 13, "on their way": 1, "over four fifths of the way": 10}}, "top": {"r²SCAN+rVV10": {"a_A": 3.15, "c_A": 5.421, "c_over_a": 1.721, "mean_u": 0.4808, "least_and_most_buckling_of_a_column_A": [-0.76, 0.76], "volume_per_cation_site_A3": 23.29, "by_element": {"Zn": {"coordination": 3.9, "bond_A": 1.946, "bader_charge_e": 1.27}, "Mg": {"coordination": 4.0, "bond_A": 1.938, "bader_charge_e": 1.73}, "O": {"coordination": 3.9, "bond_A": 1.942, "bader_charge_e": -1.5}}, "mean_stress_in_the_plane_GPa": -7.7}, "gap_eV": {"r²SCAN+rVV10": 2.38, "HSE06": 3.69}}}, "changes": {"from": "ZnO with Mg on 50% of the cation sites, as a (0001) film at 0% biaxial strain", "the barrier to uniform reversal by the layered hexagonal structure, in meV per formula unit": {"r²SCAN+rVV10": 202.0, "r²SCAN": 186.9, "PBEsol": 171.3, "LDA": 190.8, "HSE06": 184.0, "methods_agree_on_the_sign": "yes"}, "the barrier on the lowest free path found, in meV per formula unit": {"r²SCAN+rVV10": 10.6, "r²SCAN": 9.0, "PBEsol": 7.5, "LDA": 9.0, "HSE06": 6.9, "methods_agree_on_the_sign": "yes"}, "the polarisation that reverses by the layered hexagonal structure, in μC/cm²": {"r²SCAN+rVV10": 13.7, "r²SCAN": 13.2, "PBEsol": 13.3, "LDA": 14.0, "methods_agree_on_the_sign": "yes"}}, "r²SCAN+rVV10_structure_at_the_top_by_the_layered_hexagonal_structure": {"cell_A": [[9.449, 0.0, 0.0], [0.0, 10.911, 0.0], [0.0, 0.0, 10.115]], "fractional_positions": {"Zn": "0.0040 0.9949 0.9809; 0.1693 0.2493 0.9756; 0.9974 0.0003 0.4814; 0.1527 0.2501 0.4640; 0.9860 0.1670 0.7214; 0.1664 0.4184 0.7206; 0.9970 0.6682 0.2211; 0.9940 0.4972 0.4792; 0.0090 0.6635 0.7566; 0.3322 0.1710 0.2111; 0.5019 0.4122 0.2019; 0.4905 0.2448 0.4480; 0.4989 0.9233 0.2117; 0.5028 0.9154 0.7256; 0.8386 0.2525 0.9671; 0.6763 0.0017 0.4614; 0.8159 0.2490 0.4256; 0.6634 0.1627 0.6946; 0.8402 0.4171 0.7123; 0.6672 0.5041 0.9602; 0.8281 0.9223 0.2226; 0.6634 0.5023 0.4480; 0.8330 0.7487 0.4812; 0.6738 0.6651 0.7174", "Mg": "0.9957 0.1625 0.2202; 0.1676 0.4166 0.2262; 0.0068 0.4982 0.9881; 0.1726 0.7522 0.9910; 0.1707 0.9180 0.2621; 0.1615 0.7432 0.4749; 0.1674 0.9138 0.7053; 0.3337 0.0058 0.9574; 0.5022 0.2543 0.9326; 0.3389 0.0054 0.4916; 0.3255 0.1717 0.7122; 0.5093 0.4149 0.6983; 0.3397 0.4980 0.9633; 0.4973 0.7505 0.9826; 0.3335 0.6621 0.2551; 0.3360 0.4904 0.4696; 0.5066 0.7558 0.4552; 0.3384 0.6634 0.6889; 0.6682 0.0025 0.9566; 0.6593 0.1697 0.1799; 0.8324 0.4193 0.2113; 0.8347 0.7502 0.9758; 0.6661 0.6697 0.2141; 0.8371 0.9140 0.7404", "O": "0.9997 0.9929 0.2343; 0.1651 0.2464 0.2365; 0.9859 0.1633 0.4405; 0.1591 0.4200 0.4380; 0.0061 0.0022 0.7279; 0.1501 0.2533 0.7030; 0.0022 0.1652 0.0010; 0.1801 0.4137 0.0087; 0.0020 0.5040 0.1914; 0.1645 0.7471 0.2600; 0.9936 0.6612 0.5091; 0.1687 0.9158 0.4709; 0.0011 0.4905 0.7758; 0.1712 0.7468 0.7058; 0.0081 0.6689 0.9686; 0.1757 0.9189 0.9964; 0.3373 0.0083 0.2520; 0.4865 0.2534 0.1491; 0.3254 0.1756 0.5043; 0.5071 0.4062 0.4924; 0.3339 0.9991 0.6970; 0.5030 0.2466 0.7313; 0.3281 0.1692 0.9189; 0.5049 0.4264 0.9078; 0.3420 0.4946 0.2509; 0.4928 0.7556 0.2270; 0.3398 0.6650 0.4709; 0.5087 0.9215 0.4815; 0.3316 0.4944 0.6819; 0.5061 0.7457 0.7107; 0.3334 0.6631 0.9729; 0.4964 0.9166 0.9557; 0.6662 0.9980 0.1699; 0.8280 0.2497 0.2172; 0.6474 0.1578 0.3984; 0.8345 0.4178 0.4284; 0.6688 0.0037 0.7480; 0.8261 0.2526 0.6752; 0.6700 0.1724 0.9758; 0.8298 0.4188 0.9951; 0.6599 0.4996 0.2310; 0.8357 0.7568 0.1946; 0.6731 0.6726 0.4244; 0.8307 0.9146 0.5201; 0.6794 0.5030 0.6770; 0.8348 0.7435 0.7623; 0.6641 0.6667 0.0069; 0.8381 0.9183 0.9429"}}, "run_times": ["one route's r²SCAN+rVV10 relaxations and elastic bands in our DFT code, with starts and steps from PET-MAD (96 atoms): 514 s on 8 vCPUs (AMD EPYC).", "a search for paths with PET-MAD, and its r²SCAN+rVV10 saddles in our DFT code, 2 runs (96 atoms): 1,729 to 3,254 s each on 16 vCPUs (AMD EPYC).", "r²SCAN+rVV10 single points in our DFT code, with a search for lower electronic states and Bader charges (96 atoms): 141 s on 16 vCPUs (AMD EPYC).", "the phases, bands and saddle relaxed again in r²SCAN, in our DFT code, with steps from PET-MAD (96 atoms): 611 s on 8 vCPUs (AMD EPYC).", "r²SCAN single points in our DFT code, with a search for lower electronic states (96 atoms): 97 s on 16 vCPUs (AMD EPYC 9755).", "the phases, bands and saddle relaxed again in PBEsol, in our DFT code, with steps from PET-MAD (96 atoms): 1,164 s on 8 vCPUs (AMD EPYC 9755).", "PBEsol single points in our DFT code, with a search for lower electronic states (96 atoms): 63 s on 16 vCPUs (Intel Xeon).", "the phases, bands and saddle relaxed again in LDA, in our DFT code, with steps from PET-MAD (96 atoms): 2,113 s on 8 vCPUs (Intel Xeon).", "LDA single points in our DFT code, with a search for lower electronic states (96 atoms): 103 s on 16 vCPUs (Intel Xeon).", "HSE06 single points in our DFT code, with a search for lower electronic states (96 atoms): 37 s on one H100.", "r²SCAN+rVV10 single points in our DFT code, with a search for lower electronic states and Berry phases (96 atoms): 398 s on 16 vCPUs (Intel Xeon).", "r²SCAN single points in our DFT code, with a search for lower electronic states and Berry phases (96 atoms): 194 s on 16 vCPUs (Intel Xeon).", "PBEsol single points in our DFT code, with a search for lower electronic states and Berry phases (96 atoms): 220 s on 16 vCPUs (Intel Xeon).", "LDA single points in our DFT code, with a search for lower electronic states and Berry phases (96 atoms): 131 s on 16 vCPUs (Intel Xeon)."]}